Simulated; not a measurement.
{"formula": "MnSnTeO6", "space_group": "P321", "property": "orbital make-up of the electronic states", "method": {"name": "r²SCAN+U (U = 1.7 eV on Mn), with Löwdin's projections of the states", "program": "our DFT code", "known_error": "In our tests on eleven compounds of Cr to Ni, VASP's U, which acts on other orbitals than our DFT code's, gave the d states 1 to 9 points more of the valence edge, in one made the lowest empty state another band's, and moved the d states' centre up by up to 0.4 eV and the anion's p down by up to 0.6 in the five where those were compared, while another choice of orbitals often changes a share by 10 to 60% of itself."}, "notes": ["Our DFT code projects the states on free atoms' orbitals, made orthogonal by Löwdin's method, and our own script averages over energy, so counts and shares are approximate.", "A shell's centre is the mean energy of the middle 80% of its filled states, over all its element's atoms, and its marks are the means around their 10% and 90% points. Its count includes its share of the bonds, so a formally empty shell has one too.", "What a shell has below the lowest energy that is counted, as in the 2s bands of N, O and F, is left out, so its count can be short.", "Energies are from the valence-band top, and states are counted down to −12 eV, or −17 for Sn 5s and Te 5s. A shell may have gaps between its marks, so its centre is a mean and needn't be a level. Weight in a distant band can pull a mark far out, and the centre too.", "The U lowers the filled states of the shell that it acts on and raises the empty ones, so these figures depend on its size.", "The shares of the highest filled and the lowest empty state are means over any states that are degenerate with them. Those within 0.3 eV can differ, since a flatter band nearby can outweigh that state.", "The rest of the states lies in shells that aren't named, such as most elements' outer s, or in no orbital, as between the atoms. At the lowest empty state it is so large that the named shells are a poor description. Most metals' empty p shells aren't projected on, so their neighbours' counts and shares take in part of that weight.", "These states are calculated without spin–orbit coupling, which would split Sn 5p and Te 5p.", "The remaining notes are on the crystal's structure and ground state.", "In our tests on oxides of divalent Mn or Ni, the gap in r²SCAN with a U was mostly too narrow, by up to 1.8 eV.", "r²SCAN+U can choose the wrong magnetic order, or give one to a crystal that really has none."], "caution": "The crystal's structure or ground state is in some doubt; see the notes after the results.", "structure": {"cell": {"a": 8.827, "c": 4.809}, "sites": [["Mn", "3e", 0.3722, 0, 0], ["Sn", "3f", 0.7006, 0, 0.5], ["Te", "1a", 0, 0, 0], ["Te", "2d", "1/3", "2/3", 0.4913], ["O", "6g", 0.0951, 0.2073, 0.2249], ["O", "6g", 0.1254, 0.5908, 0.2712], ["O", "6g", 0.2243, 0.4548, 0.7144]], "relaxed_in": "r²SCAN+U (U = 1.7 eV on Mn)", "starting_structure": "a calculated one from the Open Quantum Materials Database"}, "values": {"filled_shells": {"Mn 3d": {"electrons_per_atom": 5.1, "centre_eV": -2.06, "lower_mark_eV": -4.5, "upper_mark_eV": -0.3}, "Sn 5s": {"electrons_per_atom": 0.6, "centre_eV": -7.84, "lower_mark_eV": -10.3, "upper_mark_eV": -5.7}, "Sn 5p": {"electrons_per_atom": 0.9, "centre_eV": -5.36, "lower_mark_eV": -7.5, "upper_mark_eV": -3.3}, "Te 5s": {"electrons_per_atom": 0.7, "centre_eV": -10.74, "lower_mark_eV": -11.3, "upper_mark_eV": -9.2}, "Te 5p": {"electrons_per_atom": 1.2, "centre_eV": -6.54, "lower_mark_eV": -7.6, "upper_mark_eV": -4.5}, "O 2p": {"electrons_per_atom": 5.1, "centre_eV": -3.79, "lower_mark_eV": -7.1, "upper_mark_eV": -1.8}}, "shares_within_0.3_eV_of_the_valence_band_top_percent": {"Mn 3d": 55, "O 2p": 39, "the rest": 4}, "shares_within_0.3_eV_of_the_conduction_band_bottom_percent": {"O 2p": 23, "Sn 5s": 21, "Te 5s": 17, "Sn 5p": 1, "the rest": 37}, "shares_of_the_highest_filled_state_percent": {"Mn 3d": 52, "O 2p": 44, "the rest": 3}, "shares_of_the_lowest_empty_state_percent": {"Sn 5s": 21, "O 2p": 19, "Te 5s": 17, "Sn 5p": 1, "the rest": 41}, "other_spins_edge_below_the_valence_band_top_eV": 0.21, "other_spins_edge_above_the_conduction_band_bottom_eV": 0.08, "top_and_bottom_have_opposite_spins": false}, "ground_state": {"method": "r²SCAN+U", "program": "our DFT code", "energy_above_hull_meV_per_atom": 0, "magnetic_order": "ferrimagnetic", "kind_of_order_is_decided_in_this_method": false}, "notes_on_the_results": {"notes": ["The remaining notes are on the crystal's structure and ground state.", "The magnetic order is undecided, since the lowest states are too close to rank with confidence.", "The gap depends on the order: in r²SCAN+U and on the same k-points, another state, with opposed spins and no net moment, has a gap that is 0.23 eV wider."]}, "run_times": {"this_property": ["Our DFT code, r²SCAN+U single point with density of states (27 atoms, 80 k-points, 768-point k-mesh for the density of states, spin-polarised): 6.8 min on 16 vCPUs (AMD EPYC)."]}}